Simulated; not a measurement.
{"formula": "Al11O15N", "space_group": "P1", "property": "Seebeck coefficient against doping and temperature", "of": {"carriers": "electrons"}, "method": {"name": "Boltzmann equation at a constant relaxation time, on r²SCAN's bands with spin–orbit coupling", "program": "The DFT code and BoltzTraP2 26.3.1", "known_error": "In our only tests with gaps over 1 eV in r²SCAN, on three oxides and TiCoSb, whose gaps reach 2.2 eV, it fell short of all 14 measured coefficients, typically by a third."}, "notes": ["But for a few atoms, the crystal's cell is nearly 2 copies of a smaller one. The smaller cell's bands and phonon branches are folded into this one's zone, so a gap may be direct, or a state or mode lie at Γ, only by that folding.", "BoltzTraP2 interpolated the bands from 381 k-points that symmetry leaves distinct, and misses further points near the edges by about 1 meV.", "Each mass is that of one parabolic band with as many electrons and the same conductivity or Seebeck coefficient.", "The values without an axis are for grains of all orientations side by side. In so low a symmetry the axes are the conductivity's principal ones, which are found anew at each doping and temperature.", "While one sign of carrier conducts, the coefficient depends on how the relaxation time changes with energy, and not on its length. The second set of values has scattering in proportion to the density of states, which in doped crystals missed measurements by more, nearly always falling short, and sometimes had the wrong sign.", "The highest power factor is sought among the dopings of 10¹⁷ to 10²¹ per cm³ that give the coefficient the carriers' own sign, and leave the Fermi level within 0.5 eV of the gap.", "Doping only moves the Fermi level in the static crystal's bands, which is crude at 10²¹ per cm³. Phonon drag and polarons are left out, and whether the crystal can be so doped or so heated isn't calculated.", "The remaining notes are on the crystal's structure and ground state.", "The gap in r²SCAN is typically 20 to 30% too narrow, by our tests."], "caution": "Some of these results are doubtful; see the notes after them.", "values": {"net_doping_per_cm3": [1e+18, 1e+19, 1e+20, 1e+21], "seebeck_coefficient_microvolt_per_K": {"300 K": [-374, -186, -55, null], "600 K": [-464, -270, -104, null], "900 K": [-518, -322, -143, null]}, "seebeck_coefficient_with_scattering_by_density_of_states_microvolt_per_K": {"300 K": [-325, -146, -34, null], "600 K": [-416, -224, -70, null], "900 K": [-468, -273, -101, null]}, "seebeck_coefficient_by_axis_microvolt_per_K": {"best conducting": {"300 K": [-374, -187, -56, null], "600 K": [-464, -270, -104, null], "900 K": [-518, -322, -143, null]}, "second": {"300 K": [-374, -186, -55, null], "600 K": [-464, -270, -104, null], "900 K": [-518, -322, -143, null]}, "third": {"300 K": [-374, -186, -55, null], "600 K": [-464, -270, -104, null], "900 K": [-518, -322, -143, null]}}, "conductivity_over_relaxation_time_1e18_per_ohm_m_s": {"300 K": [0.07, 0.7, 6.6, null], "600 K": [0.068, 0.68, 6.5, null], "900 K": [0.066, 0.66, 6.4, null]}, "conductivity_over_relaxation_time_by_axis_1e18_per_ohm_m_s": {"best conducting": {"300 K": [0.072, 0.72, 6.8, null], "600 K": [0.07, 0.7, 6.7, null], "900 K": [0.068, 0.68, 6.6, null]}, "second": {"300 K": [0.069, 0.69, 6.5, null], "600 K": [0.068, 0.67, 6.4, null], "900 K": [0.066, 0.65, 6.3, null]}, "third": {"300 K": [0.068, 0.68, 6.4, null], "600 K": [0.067, 0.66, 6.3, null], "900 K": [0.065, 0.64, 6.2, null]}}, "fermi_level_above_the_conduction_band_bottom_eV": {"300 K": [-0.05, 0.03, 0.19, null], "600 K": [-0.15, -0.02, 0.18, null], "900 K": [-0.27, -0.09, 0.16, null]}, "conductivity_mass_in_electron_masses": {"300 K": [0.4, 0.41, 0.43, null], "600 K": [0.41, 0.42, 0.43, null], "900 K": [0.43, 0.43, 0.44, null]}, "seebeck_mass_in_electron_masses": {"300 K": [0.39, 0.4, 0.4, null], "600 K": [0.4, 0.4, 0.41, null], "900 K": [0.4, 0.4, 0.41, null]}, "highest_power_factor_over_relaxation_time_1e10_W_per_m_K2_s": {"300 K": 2.6, "600 K": 7.2, "900 K": 13}, "doping_at_that_power_factor_per_cm3": {"300 K": 2e+19, "600 K": 6e+19, "900 K": 1e+20}, "seebeck_coefficient_at_that_power_factor_microvolt_per_K": {"300 K": -130, "600 K": -132, "900 K": -135}, "gap_of_these_bands_eV": 5.05}, "structure": {"cell": {"a": 5.58, "b": 5.642, "c": 7.872, "alpha": 89.85, "beta": 88.84, "gamma": 89.77}, "sites": [["Al", "1a", 0, 0, 0], ["Al", "1a", 0.0009, 0.4875, 0.0002], ["Al", "1a", 0.0145, 0.2455, 0.6168], ["Al", "1a", 0.0311, 0.7396, 0.3555], ["Al", "1a", 0.2668, 0.2421, 0.2382], ["Al", "1a", 0.2721, 0.7498, 0.7372], ["Al", "1a", 0.5007, 0.745, 0.1191], ["Al", "1a", 0.5196, 0.236, 0.8568], ["Al", "1a", 0.5343, 0.002, 0.4844], ["Al", "1a", 0.5328, 0.4884, 0.4743], ["Al", "1a", 0.7596, 0.7499, 0.738], ["O", "1a", 0.0163, 0.9745, 0.7453], ["O", "1a", 0.0171, 0.5157, 0.7461], ["O", "1a", 0.035, 0.4869, 0.2278], ["O", "1a", 0.0365, 0.9951, 0.2283], ["O", "1a", 0.242, 0.7405, 0.978], ["O", "1a", 0.2484, 0.2436, 0.9927], ["O", "1a", 0.2812, 0.2465, 0.4818], ["O", "1a", 0.283, 0.7342, 0.4968], ["O", "1a", 0.497, 0.4889, 0.245], ["O", "1a", 0.4975, 0.9958, 0.2508], ["O", "1a", 0.5161, 0.5079, 0.7297], ["O", "1a", 0.7531, 0.2488, 0.4987], ["O", "1a", 0.7619, 0.7383, 0.4896], ["O", "1a", 0.7754, 0.7425, 0.9853], ["O", "1a", 0.7877, 0.2458, 0.972], ["N", "1a", 0.5149, 0.9737, 0.727]], "relaxed_in": "r²SCAN", "starting_structure": "a calculated one from the Materials Project"}, "ground_state": {"method": "r²SCAN", "program": "dft", "energy_above_hull_meV_per_atom": 53, "magnetic_order": "none"}, "notes_on_the_results": {"notes": ["The bands have a gap of 5.05 eV, against a gap of 5.05 eV without spin–orbit coupling.", "Within 0.3 eV of their bottom, the conduction bands have minima at Γ (one valley).", "A null Seebeck coefficient at one doping is where the Fermi level would lie over 0.5 eV beyond the gap, which wasn't calculated."]}, "run_times": {"this_property": ["r²SCAN+SOC single point with band energies, 3 runs (27 atoms, 36 k-points): from 55 s (bands at 80 k-points) to 1.8 min (bands at 261 k-points) on 16 vCPUs (AMD EPYC), summing to 4.0 min.", "BoltzTraP2, band interpolation and Boltzmann transport (27 atoms, 14 bands, 381 irreducible k-points): 9 s on 4 vCPUs (AMD EPYC).", "BoltzTraP2, band interpolation and search for valleys (27 atoms, 14 bands, 381 irreducible k-points): 5 s on 4 vCPUs (AMD EPYC).", "Together these used 65 vCPU-minutes."]}}